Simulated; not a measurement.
{"material": "amorphous Sn₇₁Ge₁₅Ga₁₄ oxide", "family": "amorphous oxide semiconductors", "design": {"base": "Sn", "second": "Ge", "second_percent": 15, "third": "Ga", "third_percent": 14, "fourth": null, "fourth_percent": 0}, "nominal_atomic_percent": {"Ga": 4.78, "Ge": 5.12, "O": 65.87, "Sn": 24.23}, "method": "One cell of this glass, which learned potentials quenched from the melt and DFT then relaxed. One cell's values scatter about the glass's. Springs kept the hot anions from pairing. So fast a quench leaves more disorder than a real glass has, and the composition may really crystallise or unmix. VASP then calculated the cells in r²SCAN+rVV10 at one k-point, without spin. A cell counts as relaxed if no force is over 0.15 eV/Å. A learned potential proposes how the ions follow a strain or a field, and directions in which it slides are pinned. That can leave one cell's modulus a fifth too high. The moduli are Voigt's averages, an upper bound. Neighbours are counted within 1.32 times the cation's usual distance to its three nearest anions, and their means are over the cations. The mean bond length averages each kind of bond's median. The formation energy is from the elements' crystals and molecules, whose runs had their own cutoff and k-meshes, with no correction. The electrons' responses are plain r²SCAN's. ε∞ is from our DFT code, by perturbation theory on a 3×3×3 mesh, with the cells as VASP had relaxed them. The ions' part of κ is VASP's, with Born charges from a finite field at one k-point. The spectrum is VASP's, of independent electrons on a 3×3×3 mesh, with the empty bands raised by HSE06's shift. Tauc's line is fitted where α is 30,000 to 200,000 per cm, and no gap is given where it ends well below the cells' lowest transitions. The index is at 633 nm, from our DFT code's ε∞, with that spectrum's dispersion.", "check_against_measurements": {"summary": "Against measurements on dense films and bulk glasses of oxides and oxynitrides, this method's mean error, and its root-mean-square error in a change, were: density 1% low and 5% (45 cases); Young's modulus 18% low and 21% (29 cases); index 1% high and 3% (34 cases); dielectric constant κ 3% low and 37% (76 cases); Tauc gap 13% low and 23% (31 cases, and 1 with no value). Over amorphous materials of all sorts, they were 1% high and 2% for 50 bond lengths, and 1% high and 13% for 53 coordination numbers. No formation energy or thermal conductivity was compared. Those cases had ε∞ from VASP's finite field at one k-point, so the index and κ with our DFT code's ε∞ haven't been compared with measurements.", "properties": {"density": {"bar": "met", "least_change_taken_as_resolved": "12%"}, "Young's modulus": {"bar": "missed, with an error in a change of 21% (23% among films), against a bar of 11% and 64% for predicting no change", "least_change_taken_as_resolved": "26%"}, "refractive index": {"bar": "missed, with an error in a change of 4.1% among films, against a bar of 3.5% and 19% for predicting no change", "least_change_taken_as_resolved": "7%"}, "dielectric constant κ": {"bar": "missed, with an error in a change of 37% (45% among films), against a bar of 15% and 90% for predicting no change", "least_change_taken_as_resolved": "57%"}, "mean bond length": {"bar": "missed, with an error in a change of 2.7% among films, against a bar of 2% and 22% for predicting no change", "least_change_taken_as_resolved": "4%"}, "mean coordination number": {"bar": "missed, with an error in a change of 13% (15% among films), against a bar of 10% and 69% for predicting no change", "least_change_taken_as_resolved": "17%"}}}, "atoms_in_the_cell": {"Ga": 4, "Ge": 5, "O": 64, "Sn": 24}, "density_g_per_cm3": 6.153, "mean_coordination": 5.636, "mean_bond_length_angstrom": 2.013, "formation_energy_ev_per_atom": -1.737, "static_dielectric_constant": 22.544, "refractive_index": 2.083, "electronic_dielectric_constant": 4.141, "hse06_gap_between_levels_at_gamma_ev": 2.447, "failures": ["It gave no elastic constants. They came out unstable, which this method's noise can cause."], "structure_from_the_learned_potential": {"cubic_cell_side_angstrom": 10.705, "positions_angstrom": {"Ga": [[8.078, 9.591, 7.898], [1.698, 0.612, 0.61], [2.414, 5.462, 7.155], [8.402, 3.68, 1.268]], "Ge": [[1.895, 9.159, 2.789], [6.955, 3.251, 6.907], [10.072, 1.596, 9.808], [0.602, 6.343, 2.391], [8.324, 6.161, 3.378]], "O": [[0.491, 1.898, 0.375], [4.299, 5.812, 3.572], [0.13, 8.735, 5.297], [9.065, 0.099, 9.755], [0.514, 6.808, 0.372], [3.95, 3.677, 4.8], [0.597, 6.141, 6.899], [5.947, 0.382, 10.453], [3.237, 6.857, 6.215], [2.108, 9.102, 7.429], [9.741, 5.599, 2.454], [9.315, 10.512, 6.8], [4.567, 3.604, 2.251], [0.151, 1.701, 8.269], [1.297, 0.099, 2.445], [6.578, 4.597, 5.825], [7.892, 1.884, 6.388], [8.581, 8.087, 3.629], [8.234, 6.293, 8.409], [3.442, 0.828, 0.133], [9.395, 3.892, 7.103], [5.007, 0.446, 2.179], [7.551, 4.488, 3.112], [8.077, 8.343, 6.518], [3.948, 0.964, 5.159], [1.09, 9.969, 10.281], [9.986, 8.409, 8.573], [7.005, 2.414, 1.451], [2.6, 8.98, 4.367], [3.391, 4.36, 10.383], [2.85, 8.756, 1.39], [6.358, 10.652, 7.562], [8.784, 8.291, 0.547], [6.934, 4.032, 8.458], [5.64, 5.957, 10.467], [5.417, 2.275, 6.911], [5.506, 6.7, 7.805], [7.174, 6.774, 2.113], [8.893, 5.916, 5.122], [2.586, 6.652, 8.731], [4.24, 9.424, 9.338], [1.985, 5.46, 1.688], [6.398, 2.141, 4.238], [0.434, 4.598, 9.29], [4.895, 8.742, 3.231], [7.223, 8.721, 9.264], [1.685, 3.914, 6.306], [6.132, 8.646, 0.856], [9.471, 0.52, 4.092], [9.386, 2.422, 2.348], [5.099, 2.576, 9.739], [1.165, 5.525, 4.038], [4.472, 9.183, 6.207], [1.134, 0.989, 5.483], [1.844, 2.734, 2.832], [6.326, 7.05, 4.865], [7.824, 10.32, 2.038], [8.429, 5.192, 0.143], [10.188, 2.943, 4.884], [3.168, 1.043, 7.644], [7.102, 10.23, 4.504], [3.823, 4.284, 7.623], [8.897, 2.876, 10.089], [0.523, 8.085, 2.635]], "Sn": [[5.901, 0.626, 5.671], [7.178, 6.529, 6.631], [4.826, 0.706, 8.789], [4.353, 7.546, 4.702], [0.355, 1.699, 3.503], [4.445, 9.758, 0.802], [7.572, 9.997, 0.092], [9.019, 9.445, 5.046], [6.789, 8.637, 2.881], [3.968, 8.017, 7.89], [9.173, 4.608, 9.0], [9.95, 1.746, 6.535], [2.829, 4.388, 3.214], [0.451, 8.084, 7.075], [10.562, 8.546, 10.45], [3.359, 2.684, 6.411], [5.732, 4.174, 3.901], [2.648, 10.347, 5.937], [5.03, 2.079, 1.023], [5.016, 4.587, 9.215], [10.577, 4.8, 5.564], [7.805, 1.333, 3.057], [7.328, 6.918, 10.551], [1.844, 5.493, 10.297]]}}, "structure_relaxed_by_dft": {"cubic_cell_side_angstrom": 10.681, "positions_angstrom": {"Ga": [[8.093, 9.576, 7.902], [1.692, 0.624, 0.616], [2.396, 5.453, 7.143], [8.38, 3.683, 1.266]], "Ge": [[1.878, 9.139, 2.788], [6.963, 3.235, 6.877], [10.046, 1.595, 9.77], [0.6, 6.313, 2.374], [8.304, 6.149, 3.368]], "O": [[0.485, 1.915, 0.371], [4.288, 5.814, 3.567], [0.143, 8.704, 5.262], [9.008, 0.115, 9.693], [0.51, 6.762, 0.374], [3.938, 3.669, 4.799], [0.583, 6.143, 6.887], [5.947, 0.379, 10.431], [3.232, 6.844, 6.207], [2.089, 9.081, 7.422], [9.715, 5.563, 2.442], [9.339, 10.472, 6.783], [4.554, 3.603, 2.245], [0.162, 1.706, 8.234], [1.266, 0.099, 2.442], [6.56, 4.589, 5.805], [7.888, 1.85, 6.374], [8.579, 8.066, 3.606], [8.227, 6.288, 8.385], [3.435, 0.838, 0.137], [9.355, 3.88, 7.073], [5.005, 0.458, 2.188], [7.536, 4.47, 3.103], [8.095, 8.317, 6.511], [3.927, 0.963, 5.138], [1.058, 9.967, 10.248], [9.958, 8.391, 8.584], [6.978, 2.416, 1.444], [2.596, 8.96, 4.361], [3.392, 4.312, 10.35], [2.828, 8.748, 1.377], [6.357, 10.613, 7.549], [8.769, 8.275, 0.569], [6.931, 4.028, 8.429], [5.626, 5.929, 10.462], [5.411, 2.265, 6.892], [5.494, 6.674, 7.797], [7.137, 6.753, 2.113], [8.867, 5.907, 5.114], [2.593, 6.628, 8.737], [4.227, 9.405, 9.327], [1.995, 5.432, 1.683], [6.378, 2.136, 4.238], [0.43, 4.583, 9.257], [4.87, 8.733, 3.213], [7.203, 8.687, 9.252], [1.665, 3.89, 6.296], [6.116, 8.624, 0.864], [9.438, 0.527, 4.087], [9.367, 2.413, 2.325], [5.116, 2.569, 9.702], [1.156, 5.513, 4.029], [4.465, 9.178, 6.201], [1.123, 0.988, 5.462], [1.849, 2.723, 2.82], [6.31, 7.07, 4.86], [7.82, 10.303, 2.036], [8.416, 5.196, 0.143], [10.16, 2.948, 4.855], [3.17, 1.03, 7.635], [7.074, 10.184, 4.496], [3.819, 4.28, 7.597], [8.864, 2.871, 10.06], [0.51, 8.063, 2.608]], "Sn": [[5.874, 0.605, 5.658], [7.17, 6.517, 6.618], [4.841, 0.706, 8.765], [4.336, 7.54, 4.69], [0.339, 1.707, 3.474], [4.441, 9.742, 0.818], [7.56, 9.968, 0.098], [9.003, 9.422, 5.025], [6.773, 8.617, 2.888], [3.96, 7.999, 7.885], [9.141, 4.595, 8.973], [9.943, 1.732, 6.495], [2.827, 4.379, 3.216], [0.419, 8.087, 7.06], [10.552, 8.51, 10.459], [3.349, 2.677, 6.408], [5.718, 4.164, 3.891], [2.629, 10.328, 5.931], [5.009, 2.084, 1.014], [5.018, 4.579, 9.182], [10.543, 4.796, 5.553], [7.774, 1.341, 3.046], [7.306, 6.907, 10.532], [1.848, 5.445, 10.275]]}}, "run_times": ["melt and quench on the learned potential PET-MAD-S 1.6, 6 runs (97 to 102 atoms): 2,132 to 3,638 s each on 16 vCPUs (AMD EPYC, Intel Xeon).", "r²SCAN response to a field in our DFT code, 4 runs (97 to 102 atoms): 27 to 30 s each on one H100."]}